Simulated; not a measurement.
{"formula": "Cs2TlInCl4", "space_group": "P2/m", "property": "spin–orbit splittings at the band edges", "method": {"name": "r²SCAN with spin–orbit coupling", "program": "dft", "known_error": "In our tests on 11 semiconductors with no atom heavier than tellurium, r²SCAN's split-off energies were typically 5% under the measured ones (in Carrier and Wei, arXiv:cond-mat/0403409), while its gaps are usually too narrow, and its spin splittings have had only one test against measurement (Sakano et al., arXiv:1205.3005)."}, "notes": ["The bands, and so the gap, were made self-consistent with spin–orbit coupling, with no atom moved.", "The crystal has an inversion, which with time reversal keeps every level twofold, so no band's spins are split.", "Coordinates of k are in the reciprocal axes of the conventional cell.", "The remaining notes are on the crystal's structure and ground state.", "Without spin–orbit coupling, the gap in r²SCAN+rVV10 of a halide of Tl or Pb is typically about 10% too narrow.", "With spin–orbit coupling a gap in r²SCAN+rVV10 is usually too narrow, so it needn't be nearer the real one than the gap without."], "values": {"r²SCAN_gap_without_the_coupling_eV": 3.05, "r²SCAN_gap_with_the_coupling_eV": 2.93, "valence_top_at": "zone-boundary point k = (0.5, 0.5, 0)", "conduction_bottom_at": "zone-boundary point k = (0.5, 0, 0)", "valence_spin_splitting_meV": 0, "valence_spin_splitting_coefficient_α_eV_Å": 0, "conduction_spin_splitting_meV": 0, "conduction_spin_splitting_coefficient_α_eV_Å": 0}, "structure": {"cell": {"a": 8.021, "b": 4.721, "c": 8.172, "beta": 109.88}, "sites": [["Cs", "1a", 0, 0, 0], ["Cs", "1f", 0, 0.5, 0.5], ["Tl", "1e", 0.5, 0.5, 0], ["In", "1g", 0.5, 0, 0.5], ["Cl", "2m", 0.2735, 0, 0.7573], ["Cl", "2n", 0.2742, 0.5, 0.2586]], "relaxed_in": "r²SCAN+rVV10", "starting_structure": "a calculated one from the Alexandria database"}, "ground_state": {"method": "r²SCAN+rVV10", "program": "dft", "energy_above_hull_meV_per_atom": 91, "magnetic_order": "none"}, "notes_on_the_results": {"notes": ["Without the coupling, neither edge is a threefold level that lies clear of the other bands, so no split-off energy is given."]}, "run_times": {"this_property": ["r²SCAN single point, 2 runs (8 atoms): 5 s (32 k-points) and 10 s (140 k-points) on 4 vCPUs (Intel Xeon).", "r²SCAN single point with band energies (8 atoms, 32 k-points, bands at 98 k-points): 9 s on 16 vCPUs (Intel Xeon).", "r²SCAN single point with band energies (8 atoms, 32 k-points, bands at 49 k-points): 13 s on 4 vCPUs (Intel Xeon).", "r²SCAN+SOC single point with band energies (8 atoms, 32 k-points, with a search for the band edges over many further k-points): 16 s on 16 vCPUs (Intel Xeon).", "Together these used 8.5 vCPU-minutes."]}}